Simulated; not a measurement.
{"formula": "ZnCr2Se4", "space_group": "Fd-3m", "property": "vacancy", "of": {"defect": "Zn vacancy", "charge": 0}, "method": {"name": "r²SCAN supercell, relaxed in a fixed cell", "program": "dft", "known_error": "In 25 pure metals the vacancy's energy was 0.3 eV from the measured one on average and up to 1.1 eV off, and five vacancies other than O's in compounds with a gap were 0.2 to 1.1 eV too low; no alloy or metallic compound was checked, and of magnetic compounds only two oxides, whose O vacancies were 0.3 and 0.9 eV too high."}, "notes": ["It is in a ferromagnetic supercell of 70 atoms that repeats every 10.5 Å.", "In the compound the chemical potential of Zn is at most its element's, and wherever it is lower, the vacancy costs less by as much.", "Only the neutral defect was calculated, though in a crystal with a gap a charged one may cost less.", "The remaining notes are on the crystal's structure and ground state.", "r²SCAN can choose the wrong magnetic order, or give one to a crystal that really has none."], "caution": "The crystal's structure or ground state is in some doubt; see the notes after the results.", "structure": {"origin_choice": 2, "cell": {"a": 10.536}, "sites": [["Zn", "8a", 0.125, 0.125, 0.125], ["Cr", "16d", 0.5, 0.5, 0.5], ["Se", "32e", 0.2594, 0.2594, 0.2594]], "relaxed_in": "r²SCAN", "starting_structure": "a calculated one from the Materials Project"}, "values": {"formation_energy_with_its_atom_put_in_its_element_eV": 2.44, "the_same_with_no_atom_moved_eV": 2.55, "element_as": "hcp Zn (space group P6_3/mmc)", "change_of_net_moment_muB": -2.0}, "ground_state": {"method": "r²SCAN", "program": "dft", "energy_above_hull_meV_per_atom": 0, "magnetic_order": "ferromagnetic"}, "notes_on_the_results": {"notes": ["Relaxing moves the nearest atoms: 4 Se by 0.01 Å inwards.", "The crystal's gap in r²SCAN is 0.68 eV, and the vacancy leaves 2.0 empty states about 0.1 eV above the valence band.", "A learned potential (PET-OMat) gave DFT its first guess, and found no other low minimum by pushing the atoms around this vacancy. A further starting structure for DFT had a new bond between two of the vacancy's anions. That gave no clearly lower form.", "The remaining notes are on the crystal's structure and ground state.", "The gap depends on the magnetic order: on the k-points of the final runs in r²SCAN, an order with opposed spins at +9.0 meV per Cr has a gap about 0.4 eV wider than the given order's.", "Without a U, the gap in r²SCAN of a compound with moments on an open d shell can be several times too narrow."]}, "run_times": {"this_property": ["The learned potential PET-OMat, relaxations of a supercell with a vacancy (69 atoms, 1 defect position): 41 s on 16 vCPUs (AMD EPYC).", "r²SCAN relaxation in a fixed cell, 3 runs (3×3×3 k-mesh, spin-polarised): from 1.9 min (69 atoms, 4 steps) to 5.4 min (69 atoms, 8 steps) on 16 vCPUs (AMD EPYC), summing to 9.7 min.", "r²SCAN single point, 4 runs (69 atoms, spin-polarised): from 94 s to 2.4 min (both of those: 3×3×3 k-mesh) on 16 vCPUs (AMD EPYC), summing to 7.8 min.", "r²SCAN single point, 2 runs (14 atoms, spin-polarised): 37 s (135 k-points) and 52 s (225 k-points) on 4 vCPUs (AMD EPYC).", "Together these used 4.9 vCPU-hours.", "Its runs, timed or not, include those on the perfect crystal, but not any shared ones behind its element's energy."]}}